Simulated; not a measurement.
{"formula": "ZrIr", "space_group": "Pm-3m", "property": "relaxed structure and ground state", "method": {"name": "r²SCAN+D4", "program": "dft", "in_general": "The crystal is relaxed with density functional theory in a plane-wave PAW code, using r²SCAN+D4, with spin. That is r²SCAN, a meta-GGA functional, with the D4 correction for dispersion forces. DFT starts from a learned potential's guess (PET-MAD or PET-OMat) where that lies near the starting structure, and from the starting structure too where the guess goes far. A few collinear magnetic orders are tried wherever a moment survives, and the relaxation keeps the starting symmetry unless such an order lowers it. All this is at 0 K, for perfectly ordered crystals, without zero-point energy, spin–orbit coupling or a Hubbard U. D4 adds an attraction between pairs of atoms, whose strength goes by their elements, their numbers of neighbours and their estimated charges, and a term for triples. For many elements the pairs' strength can change abruptly with the number of neighbours, which put steps of up to 40 meV per atom in the energies of their measured crystals as we scaled the cells. Such steps turned up with Be, Na, Mg, K, Ca, Cr, Mn, Fe, Co, Ni, Rb, Sr, Tc, Ru, Pd, In, Sn, Cs, Ba, Eu, Re, Os, Tl and Pb, though seldom with some of them. Smaller ones, of up to about 7 meV per atom, also turned up with some of the other elements, most often Mo and W."}, "structure": {"cell": {"a": 3.285}, "sites": [["Zr", "1a", 0, 0, 0], ["Ir", "1b", 0.5, 0.5, 0.5]], "relaxed_in": "r²SCAN+D4", "starting_structure": "a calculated one from the Materials Project", "before_relaxation": {"space_group": "Pm-3m", "cell": {"a": 3.317}, "sites": [["Zr", "1a", 0, 0, 0], ["Ir", "1b", 0.5, 0.5, 0.5]]}}, "values": {"volume_Å3_per_atom": 17.73, "density_g_per_cm3": 13.27, "formation_energy_eV_per_atom": -0.833, "band_gap_eV": 0.0, "magnetic_order": "none"}, "notes_on_the_results": {"notes": ["Relaxed ZrIr: space group Pm-3m, 2 atoms in the primitive cell, 17.73 Å³ per atom, 13.27 g/cm³", "Neighbours: Zr has 8 Ir at 2.85 Å and 6 Zr at 3.29 Å. Ir has 8 Zr at 2.85 Å and 6 Ir at 3.29 Å.", "Formation energy: −0.833 eV per atom, from ω-Zr (space group P6/mmm; r²SCAN+D4 puts this form 13 meV per atom lower than hcp Zr) and fcc Ir (space group Fm-3m).", "Magnetism: no moments.", "This is the lowest state found from six collinear starts. On the structure relaxed from parallel spins, rougher runs with fewer k-points give the states these energies in meV per Ir: parallel, −0.5; no moments, 0. With each relaxed and with the full k-points, the lowest of them loses its moments.", "Band gap (r²SCAN+D4): none, so it is a metal. The density of states at the Fermi level, averaged over about 0.1 eV, is 0.86 per eV per atom."]}, "run_times": {"this_calculation": ["The learned potential PET-MAD, first guess at the structure, which DFT may not use (2 atoms): 11 s on 4 vCPUs (Intel Xeon).", "r²SCAN+D4 single point, 13 runs: from 3 s (2 atoms, 256 k-points, spin-polarised) to 15 s (4 atoms, 1,024 k-points, spin-polarised, light settings) on 4 vCPUs (AMD EPYC), summing to 1.8 min.", "r²SCAN+D4 relaxation, 6 runs (2 atoms): from 8 s (2,916 k-points, 5 steps) to 27 s (5,488 k-points, spin-polarised, 5 steps) on 4 vCPUs (AMD EPYC), summing to 90 s.", "r²SCAN+D4 single point with band energies (2 atoms, 1,372 k-points, bands at 204 k-points): 4 s on 4 vCPUs (AMD EPYC).", "Together these used 14 vCPU-minutes."]}}